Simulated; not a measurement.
{"formula": "Ba2Re6S11", "space_group": "R-3c", "property": "surface energy and band edges", "of": {"face": "(0 1 -1 2)", "terminations": ["S, with BaS at 0.87 Å beneath it as cut", "BaS, with S at 1.05 Å beneath it as cut"]}, "method": {"name": "r²SCAN on a slab", "program": "dft"}, "notes": ["The cut breaks 12.7 Ba–S (3.17 to 3.53 Å) and 1.8 Re–S (2.50 Å) bonds per nm², for the two new faces together.", "The slab's two sides differ, so its energy and stress are their means, and any pair of numbers is in the order of the terminations.", "The slab is bare and stoichiometric. A learned potential (PET-OMat) chose its cut.", "The values leave out spin–orbit coupling.", "The remaining notes are on the crystal's structure and ground state.", "The gap in r²SCAN is typically 20 to 30% too narrow, by our tests.", "With spin–orbit coupling a gap in r²SCAN is usually too narrow, so it needn't be nearer the real one than the gap without."], "caution": "Some of these results are doubtful; see the notes after them.", "structure": {"cell": {"a": 9.247, "c": 32.119}, "sites": [["Ba", "12c", 0, 0, 0.1884], ["Re", "36f", 0.0216, 0.1721, 0.4664], ["S", "12c", 0, 0, 0.0908], ["S", "18e", 0.7315, 0, 0.25], ["S", "36f", 0.0133, 0.3872, 0.1968]], "relaxed_in": "r²SCAN", "starting_structure": "a measured one from the Crystallography Open Database", "slab": {"atoms": 114, "thickness_A": 21.5, "surface_cell": {"a": 9.25, "b": 11.96, "gamma": 90.0}}}, "values": {"mean_surface_energy_J_per_m2": null, "ionisation_energy_eV": null, "electron_affinity_eV": null}, "ground_state": {"method": "r²SCAN", "program": "dft", "energy_above_hull_meV_per_atom": 0, "magnetic_order": "none"}, "notes_on_the_results": {"notes": ["As cut, the slab has an electric field inside, from a polar cut or from charge that passes between its sides, and it wasn't relaxed. Another termination of this face needn't have one. Such a field tilts a slab's levels, and makes its energy depend on its thickness. So its figures are unreliable, and none is given as a value.", "The remaining notes are on the crystal's structure and ground state.", "The ground state's band edges weren't searched for again with spin–orbit coupling, so its gap with that may be too wide."], "on_the_method": {"known_error": "None applies, since it gives no value."}}, "run_times": {"this_property": ["The learned potential PET-OMat, first guess at the structure, which DFT may not use (38 atoms): 9 s on 4 vCPUs (Intel Xeon).", "The learned potential PET-OMat, screening and relaxations of candidate slabs, 5 runs: from 1.9 min (at most 128 atoms, 1 face) to 8.8 min (at most 128 atoms, 11 faces) on 16 vCPUs, summing to 22 min.", "r²SCAN relaxation in a fixed cell, 4 runs (cell with vacuum, 5 steps): from 44 s (76 atoms, 4 k-points) to 89 s (114 atoms, 6 k-points) on 16 vCPUs (AMD EPYC), summing to 3.9 min.", "r²SCAN single point, 19 runs: from 20 s (38 atoms, 60 k-points) to 5.0 min (114 atoms, 30 k-points, cell with vacuum) on 16 vCPUs, summing to 29 min.", "r²SCAN single point, 4 runs (38 atoms): from 38 s (3×3×3 k-mesh) to 63 s (30 k-points) on 4 vCPUs (Intel Xeon), summing to 3.5 min.", "r²SCAN single point with band energies, 2 runs (114 atoms, cell with vacuum): 2.8 min (12 k-points, bands at 14 k-points) and 2.9 min (8 k-points, bands at 12 k-points) on 16 vCPUs (AMD EPYC).", "r²SCAN single point with band energies (38 atoms, 16 k-points, bands at 1 k-point): 21 s on 4 vCPUs (Intel Xeon).", "HSE06 single point with band energies (38 atoms, 16 k-points, bands at 3 k-points): 67 s on 32 vCPUs (Intel Xeon).", "HSE06 single point, 2 runs (76 atoms, 4 k-points, cell with vacuum): 3.0 to 7.2 min each on 16 vCPUs.", "Together these used 20 vCPU-hours.", "These runs were for 6 cuts of its faces together."]}}